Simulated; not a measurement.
{"formula": "YCoSi2", "space_group": "Cmcm", "property": "phonon-limited electrical resistivity", "method": {"name": "Harmonic phonons and their coupling to the electrons by linear response in r²SCAN, without spin–orbit coupling, and then the Boltzmann equation, whose result our own script scales to the converged plasma energy", "program": "dft", "known_error": "In our tests it gave 0.35 to 1.6 times the measured resistivities of 37 compounds, and typically 0.85 times."}, "notes": ["The mesh of phonons stands for a supercell 12 Å wide. The electrons' smearing of 0.4 eV, with which the phonons were calculated, can hide a weak charge-density wave. For the sums over the Fermi surface, the phonons and their coupling were interpolated onto a much denser mesh.", "The resistivity that is given without an axis is the inverse of the conductivity's mean over directions, the mean free path is a mean too, and the plasma energy a root mean square.", "In our tests on 20 superconductors, λ in r²SCAN was typically 1.5 times the value inferred from experiment."], "caution": "Some of these results are doubtful; see the notes after them.", "structure": {"cell": {"a": 4.024, "b": 16.178, "c": 3.958}, "sites": [["Y", "4c", 0, 0.1085, 0.25], ["Co", "4c", 0, 0.3205, 0.25], ["Si", "4c", 0, 0.4567, 0.25], ["Si", "4c", 0, 0.7501, 0.25]], "relaxed_in": "r²SCAN", "starting_structure": "a calculated one from the Materials Project"}, "values": {"resistivity_300K_microohm_cm": 24, "resistivity_by_axis_300K_microohm_cm": {"a": 21, "b": 75, "c": 16}, "resistivity_rise_300K_percent_per_K": 0.38, "resistivity_77K_microohm_cm": 3.4, "resistivity_of_8nm_wire_along_best_of_three_axes_300K_microohm_cm": 23, "current_weighted_mean_free_path_300K_nm": 5.4, "drude_lifetime_300K_fs": 9.1, "electronic_thermal_conductivity_by_wiedemann_franz_300K_W_per_m_K": 30, "plasma_energy_eV": 4.7, "plasma_energy_by_axis_eV": {"a": 5.0, "b": 2.8, "c": 5.8}, "root_mean_square_fermi_speed_1e6_m_per_s": 0.57, "states_of_both_spins_at_fermi_level_per_eV_per_atom": 0.42, "electron_phonon_coupling_lambda": 0.48, "transport_electron_phonon_coupling": 0.49, "phonon_energy_below_which_half_of_the_transport_coupling_lies_meV": 18, "phonon_energy_below_which_half_of_the_resistivity_at_77K_lies_meV": 13}, "ground_state": {"method": "r²SCAN", "program": "dft", "energy_above_hull_meV_per_atom": 0, "magnetic_order": "none"}, "notes_on_the_results": {"notes": ["In μΩ cm, the resistivity is 1207 times the transport coupling, λ_tr, over the square of the plasma energy in eV, times 0.93 for how fully 300 K excites the phonons, and times 0.98 for the rest: the current favours the states that scatter least, and the bands change within kT of the Fermi level. The rise with temperature and the value at 77 K are by Ziman's formula, which at 77 K lay 10 to 80% above the full Boltzmann equation in our tests.", "The wire is a square one along c, the best of three directions at right angles, whose walls scatter every electron diffusely. Wires in other directions may differ: in our two tests on cubic metals, they gave up to 7% more in NiAl, and about twice as much in ReO₃.", "The mean free path isn't scaled to the converged plasma energy, and its convergence with the mesh for the Fermi surface wasn't checked. With an eighth of the points on the mesh for the Fermi surface, the resistivity comes out within 1%, and the wire's differs by under 1%. The full mesh's density of states is within 3% of the converged one. The phonons' own mesh wasn't refined. The phonons were calculated directly at none of the wavevectors that would double the primitive cell, so an instability there could be missed."]}, "run_times": {"this_property": ["r²SCAN single point, 2 runs (8 atoms): 6 s (64 k-points) and 12 s (672 k-points) on 4 vCPUs (AMD EPYC).", "r²SCAN relaxation (8 atoms, 270 k-points, 4 steps): 5 s on 16 vCPUs (AMD EPYC).", "r²SCAN DFPT electron–phonon coupling with its ground state, Boltzmann resistivity and Eliashberg equations (8 atoms, 405 k-points, 15-point q-mesh, 7,680-point fine k- and q-mesh): 17 min on 60 vCPUs (Intel Xeon).", "Together these used 18 vCPU-hours."]}}